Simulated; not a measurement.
{"formula": "Cu3Sn", "space_group": "Cmcm", "property": "optical response and colour of a metal", "method": {"name": "r²SCAN", "program": "dft", "known_error": "In our tests on 21 metals, its reflectance near 633 nm missed the measured one by 4 percentage points in the median, but by 19 to 28 in copper, TiN and AuAl₂, and in an earlier test by 38 in VN."}, "notes": ["The spectrum is that of independent particles, without local fields or spin–orbit coupling. The free electrons' damping isn't calculated, but taken as 0.1 eV. The transitions between bands are smeared by 0.1 eV, and their lifetimes, which would smooth peaks and dips, are left out.", "A reflectance is a flat surface's at normal incidence, and the colour is that of its mirror reflection in daylight. They and ε are means over polarisations. The film is free-standing and has that mean ε, and the sunlight is AM1.5G. The sphere is far smaller than the wavelength, and a value for a range is a mean over photon energy. The dip is the lowest clear local minimum from 390 to 750 nm, and its place is only rough.", "r²SCAN puts the filled d bands of Cu too high, so any transitions from them begin too low, in a true metal by some tenths of an eV.", "The lowest plasmon is taken as the first energy at which ε₁ rises through zero with an ε₂ under 2, or under 5 if that zero is sharp. The strongest peak of energy loss can lie far higher. Over 8 eV ε₁ often grazes zero, so the plasmon can be many eV wide, and another zero could have counted. Its energy hasn't been tested against measurement.", "The remaining notes are on the crystal's structure and ground state.", "r²SCAN puts grey tin, the reference for Sn, about 0.1 eV per atom too far below white tin, the metal (against the real difference in Mehl et al., arXiv:2010.07168). So a metal's formation energy can be about 0.1 eV too high for each Sn atom, as our fit to measured intermetallics also finds, with a wide scatter. That changes its energy above the hull only where elemental Sn is a competing phase."], "structure": {"cell": {"a": 5.496, "b": 47.866, "c": 4.269}, "sites": [["Cu", "4c", 0, 0.0301, 0.25], ["Cu", "4c", 0, 0.1291, 0.25], ["Cu", "4c", 0, 0.2295, 0.25], ["Cu", "4c", 0, 0.3298, 0.25], ["Cu", "4c", 0, 0.4306, 0.25], ["Cu", "8g", 0.2366, 0.9843, 0.25], ["Cu", "8g", 0.2429, 0.5843, 0.25], ["Cu", "8g", 0.2451, 0.6845, 0.25], ["Cu", "8g", 0.2464, 0.7846, 0.25], ["Cu", "8g", 0.2486, 0.8845, 0.25], ["Sn", "4c", 0, 0.534, 0.25], ["Sn", "4c", 0, 0.6345, 0.25], ["Sn", "4c", 0, 0.7346, 0.25], ["Sn", "4c", 0, 0.8344, 0.25], ["Sn", "4c", 0, 0.9335, 0.25]], "relaxed_in": "r²SCAN", "starting_structure": "a measured one from the Crystallography Open Database"}, "values": {"unscreened_plasma_energy_of_free_electrons_eV": 6.57, "least_unscreened_plasma_energy_over_polarisations_eV": 6.12, "polarisation_of_plasmon_and_onset": "along c", "lowest_plasmon_eV": 15.05, "interband_onset_eV": null, "reflectance_percent": {"450 nm": 61, "550 nm": 57, "633 nm": 50, "650 nm": 50}, "permittivity_at_633_nm": {"ε1": 0.32, "ε2": 16}, "dip_in_reflectance": {"wavelength_nm": 660, "reflectance_percent": 49}, "interband_ε2": {"0.5 eV": 67, "0.75 eV": 30, "1 eV": 13, "1.25 eV": 8.0, "1.5 eV": 7.9, "2 eV": 17, "3 eV": 14, "5 eV": 7.0}, "colour_CIELAB": {"L*": 79, "a*": -3, "b*": -5, "C*": 6}, "sunlight_absorbed_by_an_opaque_piece_percent": 30, "daylight_through_a_10_nm_film_percent": 21, "width_of_hyperbolic_range_eV": 0.0, "absorption_of_a_small_sphere_in_water_um2_per_um3": {"400 to 700 nm": 14, "700 to 1350 nm": 5.9}, "mean_interband_ε2_from_800_to_2500_nm": 20}, "ground_state": {"method": "r²SCAN", "program": "dft", "energy_above_hull_meV_per_atom": 31, "magnetic_order": "none"}, "notes_on_the_results": {"notes": ["The free electrons' plasma energy is 6.57 eV (6.5 along a, 6.1 along b and 7.1 along c). The plasmon is given for light polarised along c, where the crystal conducts best. With the transitions between bands, the lowest plasmon lies at 15.05 eV, where that polarisation's ε₁ rises through zero and ε₂, with the free electrons' part, is 0.86.", "Up to 8 eV, the mean ε₂ of the transitions between bands has a local peak of 21 at 2.3 eV. For light polarised along c, the ε₂ of the transitions between bands is already over 1 at 0.3 eV, the lowest energy that is looked at, so no onset is given. A clear window, in which it stays under 1 just above the plasmon, is looked for only where the plasmon lies under 5 eV.", "At 633 nm, by axis, ε is 1.5 + 14i along a, 0.22 + 20i along b and −0.77 + 15i along c. Depending on the polarisation, it reflects 46% along a, 54% along b and 50% along c, a contrast of 7 points by the unrounded values.", "Between 0.5 and 5 eV, a small sphere of it in water absorbs with its most prominent peak at 1.70 eV, where its cross-section for each volume is 16 μm² per μm³ and ε is −5.4 + 9.4i for the polarisation that absorbs most. By 5 eV that cross-section has risen further, to 74. The sphere's plasmon needs ε₁ near −3.5 and a small ε₂.", "From 1.84 eV to 2.30 eV, ε₁ is negative for one polarisation and positive for another. But to count as hyperbolic it has to be larger in size than ε₂ in both, and no such range is 0.05 eV wide. Within that stretch it comes nearest at 2.19 eV, where ε is 2.3 + 20i along a, −2.9 + 26i along b and −0.95 + 18i along c."]}, "run_times": {"this_property": ["r²SCAN single point with independent-particle optics (40 atoms, 108 k-points, 172 empty bands): 1.7 h on 16 vCPUs (AMD EPYC)."]}}